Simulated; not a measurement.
{"formula": "Li4FeHfO6", "space_group": "C2", "property": "relaxed structure and formation energy", "method": {"name": "r²SCAN+U (U = 2.5 eV on Fe)", "program": "dft", "known_error": "On oxides and halides with a U in our tests, it missed measured formation enthalpies by 0.03 eV per atom and volumes by 1% on average. Its competing phases and elements may have used any of our builds. Put on one zero, their energies agreed within 0.13 meV per atom in nine of ten, but about one magnetic run in fifty ended in another state."}, "notes": ["A learned potential took the relaxation's first steps, and DFT finished it. No distortion of lower symmetry was looked for, except any that an order of spins or orbitals brings, so the crystal may be unstable against one.", "The values with spin–orbit coupling rest on a further run, with no atom moved and the spins started along c. All the others leave it out.", "The hull is built from a list of measured and predicted phases of these elements, in the same method. Most of those were relaxed by a learned potential and then loosely by DFT, which in a few left the potential's cell as it was.", "The energies of the metals with a U, and of O₂, F₂ and Cl₂, each have a shift that is fitted to measured formation enthalpies.", "A label such as Li1 counts that element's sites, in the structure's order.", "The formation energy is relative to bcc Li, Fe's fitted energy, hcp Hf and O₂'s fitted energy.", "Our list of phases has no other structure of this formula, so none was compared.", "Its gap is called direct or indirect in the zone of the magnetic cell, which is twice as large as the crystal's primitive cell and folds its bands.", "In our tests on oxides, the gap in r²SCAN with a U missed measured ones by 0.5 eV on average, and was about as often too wide as too narrow.", "r²SCAN+U can choose the wrong magnetic order, or give one to a crystal that really has none."], "caution": "Some of these results are doubtful; see the notes after them.", "values": {"formation_energy_eV_per_atom": -2.432, "energy_above_hull_meV_per_atom": 38, "band_gap_eV": 0.47, "gap_is_direct": false, "least_direct_gap_eV": 0.73, "density_g_per_cm3": 5.32, "volume_Å3_per_atom": 9.32, "magnetic_order": "antiferromagnetic", "kind_of_order_is_decided_in_this_method": false, "net_moment_μB_per_formula_unit": 0.0, "formation_energy_with_spin_orbit_eV_per_atom": -2.432, "band_gap_with_spin_orbit_eV": 0.47, "dimensions_of_bonding": 3, "is_polar": true, "nearest_neighbours_Å": {"Fe–O": 1.85, "Li–O": 2.03, "Hf–O": 2.04}, "neighbours": {"Li1 and Li4": "6 O at 2.08 to 2.21 Å [LiO₆ octahedron, angles 80 to 97°]", "Li2": "6 O (2 at 2.07, 2 at 2.17 and 2 at 2.27 Å) [LiO₆ octahedron, angles 85 to 100°]", "Li3": "6 O (2 at 2.03, 2 at 2.05 and 2 at 2.41 Å) [LiO₆ octahedron, uneven bonds, angles 80 to 100°]", "Fe": "6 O (2 at 1.85, 2 at 1.97 and 2 at 2.07 Å) [FeO₆ octahedron, uneven bonds, angles 86 to 95°]", "Hf": "6 O (2 at 2.04, 2 at 2.06 and 2 at 2.13 Å) [HfO₆ octahedron, angles 79 to 94°]", "O1 and O3": "1 Fe at 1.85 to 1.97 Å, 4 Li at 2.05 to 2.41 Å and 1 Hf at 2.06 to 2.13 Å", "O2": "4 Li at 2.03 to 2.17 Å, 1 Hf at 2.04 Å and 1 Fe at 2.07 Å"}, "shortest_distances_of_other_pairs_Å": {"Li–Li": 2.81, "Li–Fe": 2.87, "Li–Hf": 2.94, "Fe–Hf": 2.99}, "lowest_mixture_of_other_formulas": [{"formula": "Li2FeO3", "space_group": "P-1", "share_of_atoms": 0.5, "formation_energy_eV_per_atom": -1.86, "structure_is_from": "the Materials Project"}, {"formula": "Li2HfO3", "space_group": "C2/c", "share_of_atoms": 0.5, "formation_energy_eV_per_atom": -3.081, "structure_is_from": "the Materials Project"}], "energy_above_that_mixture_meV_per_atom": 38}, "structure": {"cell": {"a": 5.111, "b": 9.076, "c": 5.07, "beta": 107.99}, "sites": [["Li", "2a", 0, 0, 0], ["Li", "2a", 0, 0.3096, 0], ["Li", "2a", 0, 0.682, 0], ["Li", "2b", 0, 0.1609, 0.5], ["Fe", "2b", 0, 0.8304, 0.5], ["Hf", "2b", 0, 0.5009, 0.5], ["O", "4c", 0.2303, 0.8319, 0.28], ["O", "4c", 0.2305, 0.6636, 0.7397], ["O", "4c", 0.2437, 0.9775, 0.7401]], "relaxed_in": "r²SCAN+U (U = 2.5 eV on Fe)", "before_relaxation": {"source": "a calculated one from the Open Quantum Materials Database", "space_group": "C2", "cell": {"a": 5.11, "b": 8.961, "c": 5.094, "beta": 108.89}, "sites": [["Li", "2a", 0, 0, 0], ["Li", "2a", 0, 0.3118, 0], ["Li", "2a", 0, 0.6732, 0], ["Li", "2b", 0, 0.1601, 0.5], ["Fe", "2b", 0, 0.8309, 0.5], ["Hf", "2b", 0, 0.501, 0.5], ["O", "4c", 0.2285, 0.8314, 0.2791], ["O", "4c", 0.2352, 0.6647, 0.742], ["O", "4c", 0.2477, 0.9806, 0.7423]]}}, "notes_on_the_results": {"notes": ["Through their 6 O, Li1 to Li3 each share edges with 8 Li, 2 Fe and 2 Hf, and corners with 2 Li (Li–O–Li 169 to 176°), 2 Fe and 2 Hf. Through its 6 O, Li4 shares edges with 6 Li, 3 Fe and 3 Hf, and corners with 6 Li (Li–O–Li 169 to 176°). Through its 6 O, Fe shares edges with 9 Li and 3 Hf, and corners with 6 Li. Through its 6 O, Hf shares edges with 9 Li and 3 Fe, and corners with 6 Li.", "The magnetic order is undecided, since the lowest states are too close to rank with confidence.", "The gap depends on the order: in r²SCAN+U and on the same k-points, another state, with a net moment of 4.0 μB per formula unit, has a gap that is 0.23 eV narrower.", "Occupations of the d shells' natural orbitals, out of 1 for each spin, with U = 2.5 eV on Fe: Fe, majority 1.00 × 3, 0.99, 0.71 and minority 0.38, 0.32, 0.15 × 2, 0.12.", "The electrons with a U may settle in several states, and this is the lowest that a search found in this cell."]}, "run_times": {"relaxation_and_ground_state": ["The learned potential PET-OMat, first guess at the structure, which DFT may not use (12 atoms): 10 s on 4 vCPUs (AMD EPYC).", "r²SCAN+U single point, 17 runs: from 16 s (24 atoms, 24 k-points, spin-polarised, light settings) to 36 s (12 atoms, 100 k-points, spin-polarised) on 4 vCPUs (Intel Xeon), summing to 6.9 min.", "r²SCAN+U single point, 8 runs (spin-polarised): from 21 s (24 atoms, 96 k-points, light settings) to 73 s (48 atoms, 48 k-points, light settings) on 16 vCPUs (Intel Xeon), summing to 4.5 min.", "r²SCAN+U search for the lowest filling of the orbitals, 3 runs (spin-polarised, light settings): from 24 s (24 atoms, 12 k-points) to 78 s (12 atoms, 3×3×3 k-mesh) on 4 vCPUs (Intel Xeon), summing to 2.8 min.", "r²SCAN+U relaxation, 2 runs (12 atoms, spin-polarised): 24 s (192 k-points, 9 steps) and 24 s (100 k-points, 8 steps) on 16 vCPUs.", "r²SCAN+U single point with band energies, 3 runs (24 atoms, spin-polarised): from 16 s (60 k-points, bands at 13 k-points) to 68 s (160 k-points, bands at 185 k-points) on 16 vCPUs (Intel Xeon), summing to 2.2 min.", "r²SCAN+U+SOC single point with band energies (24 atoms, 60 k-points, bands at 13 k-points): 22 s on 16 vCPUs (AMD EPYC).", "Together these used 2.8 vCPU-hours."]}}